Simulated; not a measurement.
{"formula": "CrP4O11", "space_group": "P2_1/c", "property": "electric field gradients and quadrupole couplings", "method": {"name": "r²SCAN+U (U = 1 eV on Cr)", "program": "dft", "known_error": "In our tests on 74 crystals, none a known magnet or with a U, 83 quadrupole couplings lay typically 10% from the measured ones, but small ones can be far off, and in four salts with nearly degenerate d orbitals Fe's Mössbauer splittings were mostly 1.6 to 3 times too large."}, "notes": ["The gradients are for atoms at rest. Vzz is the tensor's principal value of largest size. A coupling is the size of eQVzz/h, for the isotope's tabulated quadrupole moment Q (Stone, IAEA, INDC(NDS)-0833, 2021). A site's number counts its element's sites in the structure's order.", "The gradients are those of the magnetic state, whose order, uneven filling of the orbitals or slight distortion can give a site a gradient or an asymmetry that the structure's symmetry forbids. Where it makes a site's atoms differ, the largest is given. An NQR line leaves out the hyperfine field of that order, which would split it.", "The remaining notes are on the crystal's structure and ground state.", "In our tests on oxides, the gap in r²SCAN with a U missed measured ones by 0.5 eV on average, and was about as often too wide as too narrow.", "r²SCAN+U can choose the wrong magnetic order, or give one to a crystal that really has none."], "caution": "The crystal's structure or ground state is in some doubt; see the notes after the results.", "structure": {"cell": {"a": 5.161, "b": 22.905, "c": 7.439, "beta": 106.48}, "sites": [["Cr", "4e", 0.0327, 0.1202, 0.3638], ["P", "4e", 0.3383, 0.0743, 0.8216], ["P", "4e", 0.2669, 0.6811, 0.5926], ["P", "4e", 0.421, 0.7014, 1.0018], ["P", "4e", 0.477, 0.0426, 0.2202], ["O", "4e", 0.087, 0.0834, 0.6746], ["O", "4e", 0.0113, 0.6687, 0.4533], ["O", "4e", 0.271, 0.6756, 0.1245], ["O", "4e", 0.3372, 0.0643, 0.3542], ["O", "4e", 0.2846, 0.0563, 1.0113], ["O", "4e", 0.2297, 0.699, 0.7877], ["O", "4e", 0.242, 0.5595, 0.2701], ["O", "4e", 0.3059, 0.1811, 0.4952], ["O", "4e", 0.5267, 0.1291, 0.8678], ["O", "4e", 0.4597, 0.5277, 0.7186], ["O", "4e", 0.4486, 0.7295, 0.5394]], "relaxed_in": "r²SCAN+U (U = 1 eV on Cr)", "starting_structure": "a calculated one from the Materials Project"}, "values": {"sites": {"Cr": {"Vzz_1e21_V_per_m2": -4.99, "asymmetry": 0.01, "isotope": "53Cr", "quadrupole_coupling_size_MHz": 18.1, "highest_NQR_line_MHz": 9.04}, "P1": {"Vzz_1e21_V_per_m2": -7.5, "asymmetry": 0.22}, "P2": {"Vzz_1e21_V_per_m2": -7.43, "asymmetry": 0.29}, "P3": {"Vzz_1e21_V_per_m2": -8.28, "asymmetry": 0.5}, "P4": {"Vzz_1e21_V_per_m2": -8.41, "asymmetry": 0.51}, "O1": {"Vzz_1e21_V_per_m2": 8.02, "asymmetry": 0.08, "Vzz_axis": "towards a neighbouring P", "isotope": "17O", "quadrupole_coupling_size_MHz": 4.96, "highest_NQR_line_MHz": 1.49}, "O2": {"Vzz_1e21_V_per_m2": 7.76, "asymmetry": 0.13, "Vzz_axis": "towards a neighbouring P", "isotope": "17O", "quadrupole_coupling_size_MHz": 4.8, "highest_NQR_line_MHz": 1.44}, "O3": {"Vzz_1e21_V_per_m2": 9.18, "asymmetry": 0.18, "Vzz_axis": "towards a neighbouring P", "isotope": "17O", "quadrupole_coupling_size_MHz": 5.68, "highest_NQR_line_MHz": 1.69}, "O4": {"Vzz_1e21_V_per_m2": 9.08, "asymmetry": 0.23, "Vzz_axis": "towards a neighbouring P", "isotope": "17O", "quadrupole_coupling_size_MHz": 5.62, "highest_NQR_line_MHz": 1.67}, "O5": {"Vzz_1e21_V_per_m2": 13.9, "asymmetry": 0.29, "Vzz_axis": "at 21° to its shortest bond (to P)", "isotope": "17O", "quadrupole_coupling_size_MHz": 8.6, "highest_NQR_line_MHz": 2.54}, "O6": {"Vzz_1e21_V_per_m2": 14.3, "asymmetry": 0.28, "Vzz_axis": "at 20° to its shortest bond (to P)", "isotope": "17O", "quadrupole_coupling_size_MHz": 8.85, "highest_NQR_line_MHz": 2.61}, "O7": {"Vzz_1e21_V_per_m2": 8.8, "asymmetry": 0.13, "Vzz_axis": "towards a neighbouring P", "isotope": "17O", "quadrupole_coupling_size_MHz": 5.45, "highest_NQR_line_MHz": 1.63}, "O8": {"Vzz_1e21_V_per_m2": 8.93, "asymmetry": 0.12, "Vzz_axis": "towards a neighbouring P", "isotope": "17O", "quadrupole_coupling_size_MHz": 5.53, "highest_NQR_line_MHz": 1.65}, "O9": {"Vzz_1e21_V_per_m2": 16.6, "asymmetry": 0.09, "Vzz_axis": "towards a neighbouring P", "isotope": "17O", "quadrupole_coupling_size_MHz": 10.3, "highest_NQR_line_MHz": 3.07}, "O10": {"Vzz_1e21_V_per_m2": 13.7, "asymmetry": 0.4, "Vzz_axis": "at 24° to its shortest bond (to P)", "isotope": "17O", "quadrupole_coupling_size_MHz": 8.48, "highest_NQR_line_MHz": 2.47}, "O11": {"Vzz_1e21_V_per_m2": 14.0, "asymmetry": 0.33, "Vzz_axis": "at 21° to its shortest bond (to P)", "isotope": "17O", "quadrupole_coupling_size_MHz": 8.66, "highest_NQR_line_MHz": 2.55}}}, "ground_state": {"method": "r²SCAN+U", "program": "dft", "energy_above_hull_meV_per_atom": 67, "magnetic_order": "ferromagnetic", "kind_of_order_is_decided_in_this_method": false}, "notes_on_the_results": {"notes": ["By Löwdin's projections, O11's p orbital along the axis of Vzz holds 1.47 electrons, and the two across it 1.81 each on average; O6's p orbital along the axis of Vzz holds 1.47 electrons, and the two across it 1.81 each on average; O9's p orbital along the axis of Vzz holds 1.48 electrons, and the two across it 1.84 each on average. These counts move charge from anions to cations, so they compare only between sites with like neighbours, and to about 0.03 electron. In our tests such counts followed large changes of a gradient, but not always those of about 10%.", "The remaining notes are on the crystal's structure and ground state.", "The crystal's relaxation moved far from the starting structure.", "The magnetic order is undecided, since the lowest states are too close to rank with confidence.", "The electrons with a U may settle in several states, and this is the lowest that a search found in this cell."]}, "run_times": {"this_property": ["r²SCAN+U single point with electric field gradients (64 atoms, 48 k-points, spin-polarised): 1.8 min on 16 vCPUs (AMD EPYC).", "r²SCAN+U single point (64 atoms, 48 k-points, spin-polarised): 2.3 min on 16 vCPUs (AMD EPYC).", "Together these used 65 vCPU-minutes."]}}